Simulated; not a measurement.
{"formula": "SnHPO3", "space_group": "Cc", "property": "piezoelectric response", "method": {"name": "r²SCAN+rVV10, from the Berry phases and stresses of strained cells, the Born charges and the vibrations at Γ, at 0 K, with the response to a field in r²SCAN", "program": "dft", "known_error": "In our tests of r²SCAN on three crystals like wurtzite, d₃₃ was 2 to 20% from the measured one, and a soft crystal's coefficients, or those whose electrons' and atoms' parts largely cancel, can be much further off."}, "notes": ["The H nuclei's zero-point motion is left out, and can change the response greatly where a hydrogen bond is short or a group of atoms turns easily.", "The coefficients are the independent ones of one domain, in Voigt's notation, with x along a and y in the plane of a and b. e is for a held strain, and d for a free crystal. Both change sign in the inverted crystal.", "The values leave out spin–orbit coupling.", "The remaining notes are on the crystal's structure and ground state.", "The gap in r²SCAN+rVV10 is typically 20 to 30% too narrow, by our tests."], "values": {"largest_longitudinal_e_C_per_m2": 0.69, "largest_longitudinal_d_pC_per_N": 25.3, "largest_shear_d_pC_per_N": 22.5, "size_of_hydrostatic_d_pC_per_N": 30.0, "largest_longitudinal_g_mV_m_per_N": 241, "largest_thickness_coupling_k2_percent": 16.9, "largest_shear_thickness_coupling_k2_percent": 9.2, "largest_clamped_film_e31f_C_per_m2": 0.61, "largest_harvesting_figure_GPa": 4.5, "e_C_per_m2": {"e11": 0.38, "e12": -0.01, "e13": 0.26, "e15": 0.01, "e24": 0.21, "e26": -0.38, "e31": 0.32, "e32": 0.34, "e33": 0.66, "e35": 0.02}, "d_pC_per_N": {"d11": 6.2, "d12": -3.0, "d13": 7.8, "d15": 10.0, "d24": 9.9, "d26": -16.6, "d31": 3.7, "d32": 5.5, "d33": 18.7, "d35": 17.1}, "elastic_constants_GPa": {"C11": 80.9, "C12": 13.6, "C13": 14.8, "C22": 38.3, "C23": 8.8, "C33": 42.7, "C44": 20.0, "C55": 22.5, "C66": 22.7, "C15": -19.5, "C25": -5.1, "C35": -14.2, "C46": -0.7}}, "structure": {"cell": {"a": 7.053, "b": 12.112, "c": 4.649, "beta": 122.48}, "sites": [["Sn", "4a", 0, 0.1333, 0], ["H", "4a", 0.055, 0.44, 0.5662], ["P", "4a", 0.3983, 0.1381, 0.8413], ["O", "4a", 0.0363, 0.2803, 0.2772], ["O", "4a", 0.2231, 0.0745, 0.5239], ["O", "4a", 0.2953, 0.1937, 0.0248]], "relaxed_in": "r²SCAN+rVV10", "starting_structure": "a measured one from the Crystallography Open Database"}, "ground_state": {"method": "r²SCAN+rVV10", "program": "dft", "energy_above_hull_meV_per_atom": 6, "magnetic_order": "none"}, "notes_on_the_results": {"notes": ["The longitudinal e is largest in size along (x, y, z) = (0.24, 0.00, 0.97), at +0.69 C/m². Of that, −0.35 comes from the electrons with the atoms held, and +1.04 from the atoms' shifts, to which the vibration at 181 cm⁻¹ (70% O and 19% Sn, by kinetic energy) gives +0.68.", "A plate's most nearly longitudinal thickness vibration has a coupling k² of up to 16.9%, with the plate's normal along (x, y, z) = (0.53, 0.00, 0.85). Along it, the static permittivity with the cell held is 9.7, and the stiffness against stretching is 24 GPa. A shear thickness vibration's k² is up to 9.2%, with the normal along b. Its motion is along (x, y, z) = (0.94, 0.00, −0.35), with an e of 0.43 C/m² in size and a stiffness at zero field of 22.8 GPa. The static permittivity along that normal is 9.2.", "In a film that its substrate holds in the plane, the transverse coefficient e₃₁,f, which is the charge on its faces for a stretch in the plane, is up to 0.61 C/m² in size, with the film's normal along (x, y, z) = (0.52, 0.83, 0.21). With that normal, e₃₁,f is +0.61 C/m² for a stretch along (x, y, z) = (0.85, −0.46, −0.27), against +0.27 for one across that. Of the +0.61, −0.01 comes from the electrons with the atoms held, and +0.62 from the atoms' shifts. The harvesting figure e₃₁,f²/ε is up to 4.5 GPa, with the normal along (x, y, z) = (0.52, 0.84, 0.17), where the film's relative permittivity is 9.4.", "In size, the largest longitudinal d is 25.3 pC/N, along (x, y, z) = (0.46, 0.00, 0.89). The largest voltage coefficient g of a plate with electrodes on its faces, which is d over the free crystal's permittivity, both along its normal, is 241 mV m/N, along (x, y, z) = (0.47, 0.00, 0.88). The largest shear coefficient of any cut is 22.5 pC/N in size, with the field along (x, y, z) = (0.68, 0.55, 0.49), and the shear in a plane that contains the field. The hydrostatic coefficient, which is the polarisation that an equal pressure on all sides gives, is 30.0 pC/N in size."]}, "run_times": {"this_property": ["r²SCAN+rVV10 finite-difference Γ-point phonons with their ground state (12 atoms, 60 k-points): 42 s on 16 vCPUs (AMD EPYC).", "r²SCAN DFPT permittivity and Born charges with their ground state (12 atoms, 60 k-points, further k-points of its own for the field's response): 12 s on 16 vCPUs (AMD EPYC).", "r²SCAN+rVV10 single point with Berry-phase polarisation, 9 runs (12 atoms, 6×6×6 k-mesh): 6 to 23 s each on 16 vCPUs, summing to 1.7 min.", "Together these used 41 vCPU-minutes."]}}